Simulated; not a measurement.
{"formula": "AgIrF5", "space_group": "C2/c", "property": "Bader charges", "method": {"name": "r²SCAN, with Bader's analysis of the density", "program": "our DFT code", "known_error": "In our tests on over 100 crystals, our DFT code's and VASP's mean charges of an element differed by 0.01 e in the median, and by about 0.3 e at most, in perchlorates, where our DFT code's match a calculation with all the electrons."}, "notes": ["A Bader charge is not an oxidation state: in a salt it's usually smaller, and in an alloy it also counts how the atoms share the space.", "Our own script averages the atoms' charges, and gives any maximum of the density on a bond between two like atoms of a non-metal or metalloid to those atoms.", "The values leave out spin–orbit coupling.", "The remaining notes are on the crystal's structure and ground state.", "With spin–orbit coupling a gap in r²SCAN is usually too narrow, so it needn't be nearer the real one than the gap without.", "The magnetic orders were compared without spin–orbit coupling, which is strong on Ir, and can change which is lowest.", "r²SCAN can choose the wrong magnetic order, or give one to a crystal that really has none."], "caution": "The crystal's structure or ground state is in some doubt; see the notes after the results.", "structure": {"cell": {"a": 8.687, "b": 6.869, "c": 7.46, "beta": 109.7}, "sites": [["Ag", "4e", 0, 0.478, 0.25], ["Ir", "4a", 0, 0, 0], ["F", "4e", 0, 0.1065, 0.25], ["F", "8f", 0.0686, 0.2631, 0.9772], ["F", "8f", 0.2217, 0.0839, 0.6223]], "relaxed_in": "r²SCAN", "starting_structure": "a calculated one from the Alexandria database"}, "values": {"mean_charges_e": {"Ag": 0.9, "Ir": 2.15, "F": -0.61}, "mean_basin_volumes_Å3": {"Ag": 19.7, "Ir": 12.7, "F": 14.4}}, "ground_state": {"method": "r²SCAN", "program": "our DFT code", "energy_above_hull_meV_per_atom": 22, "magnetic_order": "antiferromagnetic"}, "notes_on_the_results": {"notes": ["The remaining notes are on the crystal's structure and ground state.", "The crystal lies 22 meV per atom above another structure of this formula, one built by analogy with a form of AgGeF₅, in space group C2/c too but with its atoms arranged differently.", "Without a U, the gap in r²SCAN of a compound with moments on an open d shell can be several times too narrow."]}, "run_times": {"this_property": ["Our DFT code, r²SCAN single point with Bader charges (14 atoms, 192 k-points, spin-polarised): 47 s on 16 vCPUs (AMD EPYC)."]}}